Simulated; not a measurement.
{"formula": "MoO3", "space_group": "Cmcm", "property": "spin–orbit splittings at the band edges", "method": {"name": "r²SCAN with spin–orbit coupling", "program": "dft", "known_error": "In our tests on 11 semiconductors with no atom heavier than tellurium, r²SCAN's split-off energies were typically 5% under the measured ones (in Carrier and Wei, arXiv:cond-mat/0403409), while its gaps are usually too narrow, and its spin splittings have had only one test against measurement (Sakano et al., arXiv:1205.3005)."}, "notes": ["The bands, and so the gap, were made self-consistent with spin–orbit coupling, with no atom moved.", "The crystal has an inversion, which with time reversal keeps every level twofold, so no band's spins are split.", "Coordinates of k are in the reciprocal axes of the conventional cell."], "caution": "The crystal's structure or ground state is in some doubt; see the notes after the results.", "values": {"r²SCAN_gap_without_the_coupling_eV": 0.34, "r²SCAN_gap_with_the_coupling_eV": 0.34, "valence_top_at": "near k = (0.5, 0, 0.5)", "conduction_bottom_at": "zone-boundary point k = (0, 1, 0)", "valence_spin_splitting_meV": 0, "valence_spin_splitting_coefficient_α_eV_Å": 0, "conduction_spin_splitting_meV": 0, "conduction_spin_splitting_coefficient_α_eV_Å": 0}, "measured": ["Measured on MoO3 (Pnma): band gap 2.8 eV (powder, diffuse reflectance).", "Measured on MoO3 (Pnma): band gap 2.9 eV.", "Measured on MoO3 (orthorhombic alpha-MoO3, Pnma): band gap 3.2 eV."], "structure": {"cell": {"a": 3.744, "b": 14.083, "c": 3.725}, "sites": [["Mo", "4c", 0, 0.1058, 0.25], ["O", "4c", 0, 0.2239, 0.25], ["O", "4c", 0, 0.5847, 0.25], ["O", "4c", 0, 0.931, 0.25]], "relaxed_in": "r²SCAN+rVV10", "starting_structure": "a calculated one from the Materials Project"}, "ground_state": {"method": "r²SCAN+rVV10", "program": "dft", "energy_above_hull_meV_per_atom": 47, "magnetic_order": "none"}, "notes_on_the_results": {"notes": ["Without the coupling, neither edge is a threefold level that lies clear of the other bands, so no split-off energy is given.", "The remaining notes are on the crystal's structure and ground state.", "The crystal lies 47 meV per atom above another structure of this formula, in space group P2_1/c.", "In r²SCAN+rVV10, a gap as narrow as this crystal's is often half the real one, or less."]}, "run_times": {"this_property": ["r²SCAN single point, 2 runs (8 atoms): 2 s (100 k-points) and 6 s (384 k-points) on 4 vCPUs (AMD EPYC).", "r²SCAN single point with band energies, 3 runs (8 atoms, 280 k-points): from 5 s (bands at 27 k-points) to 11 s (bands at 215 k-points) on 4 vCPUs (AMD EPYC), summing to 21 s.", "r²SCAN+SOC single point with band energies (8 atoms, 144 k-points, with a search for the band edges): 23 s on 16 vCPUs (AMD EPYC).", "Together these used 8.1 vCPU-minutes."]}}